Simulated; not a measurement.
{"formula": "Cs2MnSn3O8", "space_group": "R3m", "property": "magnetic ground state among collinear orders", "method": {"name": "r²SCAN+U (U = 1.7 eV on Mn)", "program": "dft", "known_error": "On oxides and halides with a U in our tests, it told rightly whether a magnet has a net moment or is an antiferromagnet in 158 of 184, missed measured ordered moments by 0.3 μB on average, and gave an order to 10 of 11 that really have none. Its competing phases and elements may have used any of our builds. Put on one zero, their energies agreed within 0.13 meV per atom in nine of ten, but about one magnetic run in fifty ended in another state."}, "notes": ["The moments are spins alone, and a site's is that within a sphere whose radius is about 0.4 of its atom's shortest bond.", "The values with spin–orbit coupling rest on a further run, with no atom moved and the spins started along c. All the others leave it out.", "In our tests on oxides of divalent Mn or Ni, the gap in r²SCAN with a U was mostly too narrow, by up to 1.8 eV.", "The nearest spins form triangles, whose three spins can't all be opposed. So a non-collinear order, which this search leaves out, may be lower."], "caution": "Some of these results are doubtful; see the notes after them.", "values": {"magnetic_order": "antiferromagnetic", "kind_of_order_is_decided_in_this_method": true, "net_moment_μB_per_formula_unit": 0.0, "site_moments_μB": {"Mn": [4.2, -4.2]}, "with_spin_orbit": {"sizes_of_spin_moments_μB": {"Mn": 4.2}}, "without_it_on_the_same_k_points": {"sizes_of_spin_moments_μB": {"Mn": 4.2}}, "list_of_orders": [{"order": "the ground state's order (spins opposed in 2/3 of the Mn–Mn pairs at 6.39 Å and 1/3 at 8.11 Å)", "energy_meV_per_magnetic_atom": -1.8}, {"order": "spins opposed in 2/3 of the Mn–Mn pairs at 6.39 Å and 2/3 at 8.11 Å", "energy_meV_per_magnetic_atom": -1.8}, {"order": "spins opposed in none of the Mn–Mn pairs at 6.39 Å and all at 8.11 Å", "energy_meV_per_magnetic_atom": -0.1}, {"order": "parallel spins", "energy_meV_per_magnetic_atom": 0}]}, "structure": {"cell": {"a": 6.395, "c": 21.647}, "sites": [["Cs", "3a", 0, 0, 0], ["Cs", "3a", 0, 0, 0.353], ["Mn", "3a", 0, 0, 0.5148], ["Sn", "9b", 0.1662, 0.8338, 0.8348], ["O", "3a", 0, 0, 0.2184], ["O", "3a", 0, 0, 0.7841], ["O", "9b", 0.1597, 0.8403, 0.1217], ["O", "9b", 0.1783, 0.8217, 0.5512]], "relaxed_in": "r²SCAN+U (U = 1.7 eV on Mn)", "starting_structure": "a guess, made by putting other elements into another crystal's structure, and relaxing or resizing it with learned potentials"}, "ground_state": {"method": "r²SCAN+U", "program": "dft", "energy_above_hull_meV_per_atom": 0}, "notes_on_the_results": {"notes": ["By their coarse meshes of k-points, the list's energies can be several meV off.", "Spins are opposed in 2/3 of the Mn–Mn pairs at 6.39 Å and in 1/3 at 8.11 Å. The spins form alternating (101) layers, 5.4 Å apart. With its spins parallel, the net moment is 5.00 μB per formula unit, which counts the spin outside the spheres too.", "This is the lowest state found from four collinear starts. The list's distances and energies, per Mn, are from rougher runs with fewer k-points, on the structure relaxed from parallel spins. With the full k-points, and relaxed only where that promised a gain, this state lies 1.8 meV per Mn below parallel spins. Relaxing this order promised next to no gain, so its structure is the one to which the parallel start relaxed."]}}